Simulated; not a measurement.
{"formula": "Sr2Ir3O8", "space_group": "C2/m", "property": "vacancy", "of": {"defect": "Sr vacancy", "charge": 0}, "method": {"name": "r²SCAN supercell, relaxed in a fixed cell", "program": "dft", "known_error": "In 25 pure metals the vacancy's energy was 0.3 eV from the measured one on average and up to 1.1 eV off, and five vacancies other than O's in compounds with a gap were 0.2 to 1.1 eV too low; no alloy or metallic compound was checked, and of magnetic compounds only two oxides, whose O vacancies were 0.3 and 0.9 eV too high."}, "notes": ["It is in an antiferromagnetic supercell of 78 atoms that repeats every 10.7 Å.", "In the compound the chemical potential of Sr is at most its element's, and wherever it is lower, the vacancy costs less by as much.", "Only the neutral defect was calculated, though in a crystal with a gap a charged one may cost less.", "The values leave out spin–orbit coupling.", "The remaining notes are on the crystal's structure and ground state.", "The ground state's two gaps alone don't show whether spin–orbit coupling has inverted the bands.", "The magnetic orders were compared without spin–orbit coupling, which is strong on Ir, and can change which is lowest.", "r²SCAN can choose the wrong magnetic order, or give one to a crystal that really has none."], "caution": "The crystal's structure or ground state is in some doubt; see the notes after the results.", "values": {"formation_energy_with_its_atom_put_in_its_element_eV": 6.75, "the_same_with_no_atom_moved_eV": 7.36, "element_as": "fcc Sr (space group Fm-3m, ferromagnetic in r²SCAN, unlike the real metal; the moments lower that metal by about 8 meV per Sr atom)", "change_of_net_moment_muB": 0.0}, "structure": {"cell": {"a": 11.358, "b": 6.361, "c": 5.391, "beta": 110.76}, "sites": [["Sr", "4i", 0.2801, 0, 0.8325], ["Ir", "2a", 0, 0, 0], ["Ir", "4h", 0, 0.2546, 0.5], ["O", "4i", 0.0918, 0, 0.4088], ["O", "4i", 0.4013, 0, 0.5409], ["O", "8j", 0.097, 0.2189, 0.8868]], "relaxed_in": "r²SCAN", "starting_structure": "a calculated one from the Alexandria database"}, "ground_state": {"method": "r²SCAN", "program": "dft", "energy_above_hull_meV_per_atom": 27, "magnetic_order": "antiferromagnetic"}, "notes_on_the_results": {"notes": ["Relaxing moves the nearest atoms: 6 O by 0.05 to 0.17 Å outwards.", "The crystal's gap in r²SCAN is 0.23 eV, and the vacancy leaves 2.0 empty states in it, about 0.1 eV above the valence band.", "A learned potential (PET-OMat) gave DFT its first guess, and found no other low minimum by pushing the atoms around this vacancy. Four further starting structures for DFT had a new bond between two of the vacancy's anions. Those gave no clearly lower form.", "The remaining notes are on the crystal's structure and ground state.", "In its magnetic order, a distortion strains the crystal by up to 0.9% and shifts atoms by up to 0.04 Å, which is averaged out in the structure that is given.", "Without a U, the gap in r²SCAN of a compound with moments on an open d shell can be several times too narrow."]}, "run_times": {"this_property": ["The learned potential PET-OMat, relaxations of a supercell with a vacancy (77 atoms, 1 defect position): 65 s on 16 vCPUs (Intel Xeon).", "r²SCAN relaxation in a fixed cell, 6 runs (12 k-points, spin-polarised): from 99 s (78 atoms, 5 steps) to 5.7 min (77 atoms, 20 steps) on 16 vCPUs (AMD EPYC), summing to 25 min.", "r²SCAN single point, 12 runs (77 atoms, spin-polarised): from 99 s (12 k-points) to 5.0 min (48 k-points) on 16 vCPUs (AMD EPYC), summing to 27 min.", "r²SCAN single point, 2 runs (26 atoms, spin-polarised): 58 s (36 k-points) and 84 s (144 k-points) on 4 vCPUs (AMD EPYC 9R45).", "Together these used 14 vCPU-hours.", "Its runs, timed or not, include those on the perfect crystal, but not any shared ones behind its element's energy."]}}